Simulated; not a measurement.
{"formula": "NaIO2F2", "space_group": "Cmcm", "property": "Bader charges", "method": {"name": "r²SCAN, with Bader's analysis of the density", "program": "our DFT code", "known_error": "In our tests on over 100 crystals, our DFT code's and VASP's mean charges of an element differed by 0.01 e in the median, and by about 0.3 e at most, in perchlorates, where our DFT code's match a calculation with all the electrons."}, "notes": ["A Bader charge is not an oxidation state: in a salt it's usually smaller, and in an alloy it also counts how the atoms share the space.", "Our own script averages the atoms' charges, and gives any maximum of the density on a bond between two like atoms of a non-metal or metalloid to those atoms.", "The values leave out spin–orbit coupling.", "The remaining notes are on the crystal's structure and ground state.", "The gap of a halide in r²SCAN is typically 25 to 35% too narrow, by our tests."], "structure": {"cell": {"a": 6.965, "b": 7.29, "c": 7.343}, "sites": [["Na", "4a", 0, 0, 0], ["I", "4c", 0, 0.464, 0.25], ["O", "8f", 0, 0.3112, 0.0606], ["F", "8g", 0.2073, 0.9642, 0.25]], "relaxed_in": "r²SCAN", "starting_structure": "a measured one from the Crystallography Open Database"}, "values": {"mean_charges_e": {"Na": 0.91, "I": 2.82, "O": -1.13, "F": -0.74}, "mean_basin_volumes_Å3": {"Na": 8.4, "I": 16.1, "O": 17.7, "F": 16.6}}, "ground_state": {"method": "r²SCAN", "program": "our DFT code", "energy_above_hull_meV_per_atom": 0, "magnetic_order": "none"}, "run_times": {"this_property": ["Our DFT code, r²SCAN single point with Bader charges (12 atoms, 216 k-points): 16 s on 4 vCPUs (AMD EPYC)."]}}